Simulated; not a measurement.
{"formula": "FeCo5Pt6", "space_group": "Immm", "property": "magnetic moments under pressure", "method": {"name": "r²SCAN, from cells of slightly less and more volume with the shape and atoms relaxed, at 0 K", "program": "dft", "known_error": "In our tests of r²SCAN on three strongly magnetic metals, the net moment's fall with pressure was within 12% of the measured one in two of them, but three times too small in YFe₂, and in 29 crystals whose d ln m/d ln V was 1 or more, another meta-GGA found no magnetic order in half, and typically differed by a factor of two in the rest."}, "notes": ["The values leave out spin–orbit coupling.", "The remaining notes are on the crystal's structure and ground state.", "r²SCAN puts the magnetic metals Cr, Fe and Co too low in energy beside many of their compounds, so one that has been made can seem unstable, most of all where that element is among its competing phases.", "r²SCAN can give a metal moments that are too large, or that the real one lacks, and can choose the wrong order."], "caution": "Some of these results are doubtful; see the notes after them.", "values": {"log_moment_slope_with_log_volume": 0.29, "hydrostatic_bulk_modulus_GPa": 218}, "structure": {"cell": {"a": 3.762, "b": 7.461, "c": 11.526}, "sites": [["Fe", "2a", 0, 0, 0], ["Co", "2d", 0.5, 0, 0.5], ["Co", "4i", 0, 0, 0.3344], ["Co", "4j", 0.5, 0, 0.1689], ["Pt", "4h", 0, 0.2497, 0.5], ["Pt", "8l", 0, 0.2497, 0.1667]], "relaxed_in": "r²SCAN", "starting_structure": "a calculated one from the Alexandria database"}, "ground_state": {"method": "r²SCAN", "program": "dft", "energy_above_hull_meV_per_atom": 11, "magnetic_order": "ferromagnetic"}, "notes_on_the_results": {"notes": ["With 2% less and more volume (steps of 0.02 in ln V), and the shape and atoms relaxed, in the same magnetic order, the pressure changes by +4.62 and −4.10 GPa, which is a bulk modulus of 218 GPa. Each 1% of volume changes a by 0.07%, b by 0.33% and c by 0.60%.", "The integral of the spin density's size, which is 1.48 μB per atom, changes by −0.69% when squeezed and by +0.47% when stretched, so d ln m/d ln V is 0.29. The net moment changes by −0.128 and +0.105 μB per formula unit.", "Its elastic constants didn't settle whether the structure is mechanically stable, and these results are for it with its symmetry kept."]}, "run_times": {"this_property": ["r²SCAN relaxation in a fixed cell, 8 runs (12 atoms, 540 k-points, spin-polarised, 3 steps): 64 s to 1.8 min each on 16 vCPUs (Intel Xeon), summing to 11 min."]}}